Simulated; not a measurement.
{"formula": "LiCoCl3", "space_group": "P2_1/m", "property": "electric field gradients and quadrupole couplings", "method": {"name": "r²SCAN+U+rVV10 (U = 2.3 eV on Co)", "program": "dft", "known_error": "In our tests on 74 crystals, none a known magnet or with a U, 83 quadrupole couplings lay typically 10% from the measured ones, but small ones can be far off, and in four salts with nearly degenerate d orbitals Fe's Mössbauer splittings were mostly 1.6 to 3 times too large."}, "notes": ["The gradients are for atoms at rest. Vzz is the tensor's principal value of largest size. A coupling is the size of eQVzz/h, for the isotope's tabulated quadrupole moment Q (Stone, IAEA, INDC(NDS)-0833, 2021). A site's number counts its element's sites in the structure's order.", "The gradients are those of the magnetic state, whose order, uneven filling of the orbitals or slight distortion can give a site a gradient or an asymmetry that the structure's symmetry forbids. Where it makes a site's atoms differ, the largest is given. An NQR line leaves out the hyperfine field of that order, which would split it.", "The remaining notes are on the crystal's structure and ground state.", "In our tests on five chlorides and bromides, the gap in r²SCAN with a U was up to 1.5 eV too narrow.", "r²SCAN+U+rVV10 can choose the wrong magnetic order, or give one to a crystal that really has none."], "caution": "The crystal's structure or ground state is in some doubt; see the notes after the results.", "values": {"sites": {"Li": {"Vzz_1e21_V_per_m2": 0.08, "asymmetry": 0.2, "isotope": "7Li", "quadrupole_coupling_size_MHz": 0.077, "highest_NQR_line_MHz": 0.039}, "Co": {"Vzz_1e21_V_per_m2": 0.49, "asymmetry": 0.55, "isotope": "59Co", "quadrupole_coupling_size_MHz": 4.97, "highest_NQR_line_MHz": 1.03}, "Cl1": {"Vzz_1e21_V_per_m2": 8.73, "asymmetry": 0.02, "Vzz_axis": "towards a neighbouring Co", "isotope": "35Cl", "quadrupole_coupling_size_MHz": 17.2, "highest_NQR_line_MHz": 8.62}, "Cl2": {"Vzz_1e21_V_per_m2": 9.96, "asymmetry": 0.42, "Vzz_axis": "towards a neighbouring Co", "isotope": "35Cl", "quadrupole_coupling_size_MHz": 19.7, "highest_NQR_line_MHz": 10.1}, "Cl3": {"Vzz_1e21_V_per_m2": -9.78, "asymmetry": 0.73, "Vzz_axis": "along a", "isotope": "35Cl", "quadrupole_coupling_size_MHz": 19.3, "highest_NQR_line_MHz": 10.5}}}, "structure": {"cell": {"a": 7.041, "b": 3.653, "c": 8.849, "beta": 100.72}, "sites": [["Li", "2e", 0.1817, 0.25, 0.1314], ["Co", "2e", 0.2949, 0.25, 0.6951], ["Cl", "2e", 0.068, 0.25, 0.8486], ["Cl", "2e", 0.5908, 0.25, 0.8446], ["Cl", "2e", 0.7467, 0.25, 0.4639]], "relaxed_in": "r²SCAN+U+rVV10 (U = 2.3 eV on Co)", "starting_structure": "a calculated one from the Alexandria database"}, "ground_state": {"method": "r²SCAN+U+rVV10", "program": "dft", "energy_above_hull_meV_per_atom": 62, "magnetic_order": "antiferromagnetic"}, "notes_on_the_results": {"notes": ["By Löwdin's projections, Cl1's p orbital along the axis of Vzz holds 1.81 electrons, and the two across it 1.94 each on average; Cl2's p orbital along the axis of Vzz holds 1.80 electrons, and the two across it 1.95 each on average; Cl3's p orbital along the axis of Vzz holds 1.96 electrons, and the two across it 1.82 each on average. These counts move charge from anions to cations, so they compare only between sites with like neighbours, and to about 0.03 electron. In our tests an imbalance of under 0.2 electron followed the gradient poorly.", "The remaining notes are on the crystal's structure and ground state.", "The crystal's relaxation moved far from the starting structure.", "The electrons with a U may settle in several states, and this is the lowest that a search found in this cell."]}, "run_times": {"this_property": ["r²SCAN+U+rVV10 single point with electric field gradients (20 atoms, 100 k-points, spin-polarised): 58 s on 16 vCPUs (AMD EPYC).", "r²SCAN+U+rVV10 single point (20 atoms, 100 k-points, spin-polarised): 79 s on 16 vCPUs (AMD EPYC).", "Together these used 37 vCPU-minutes."]}}